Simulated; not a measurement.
{"formula": "KCrF4", "space_group": "Cmcm", "property": "effective masses", "method": {"name": "r²SCAN+U without spin–orbit coupling or phonons, as the bare bands' conductivity masses, averaged over each edge's carriers at 300 K", "program": "The DFT code and BoltzTraP2 26.3.1"}, "notes": ["A carrier's mass is the harmonic mean over directions.", "The distance to the next band is the least at one k-point, among the states within 0.1 eV of the edge.", "The masses are averaged over magnetic domains.", "The moments are held in their order, which a real crystal may have lost at 300 K. Another order, even of nearly the same energy, can halve or double a heavy mass.", "Values are capped at 50 mₑ. A heavier mass is only rough, and the interpolation's noise can make it far too light.", "These masses can depend strongly on the U, and with the same U two codes differed by a quarter in one of our tests. Real carriers in such a crystal may hop as small polarons, which are left out.", "The remaining notes are on the crystal's structure and ground state.", "In our tests on five chlorides and bromides, the gap in r²SCAN with a U was up to 1.5 eV too narrow. We have tested no fluoride, whose gap may be several eV too narrow.", "r²SCAN+U can choose the wrong magnetic order, or give one to a crystal that really has none."], "caution": "Some of these results are doubtful; see the notes after them.", "values": {"electron_mass_mₑ": 1.4, "electron_masses_by_direction_mₑ": {"along a": 0.77, "along c": 1.1, "along b": "over 50"}, "electron_density_of_states_mass_mₑ": 3.4, "effective_density_of_conduction_states_at_300_K_per_cm3": 1.6e+20, "distance_to_the_next_conduction_band_of_its_spin_eV": 0.23, "hole_mass_mₑ": "over 50", "hole_masses_by_direction_mₑ": {"along b": 45, "along a": "over 50", "along c": "over 50"}, "hole_density_of_states_mass_mₑ": 39, "effective_density_of_valence_states_at_300_K_per_cm3": 6.1e+21, "distance_to_the_next_valence_band_of_its_spin_eV": 0.0}, "structure": {"cell": {"a": 3.867, "b": 12.294, "c": 7.519}, "sites": [["K", "4c", 0, 0.2697, 0.25], ["Cr", "4a", 0, 0, 0], ["F", "4b", 0, 0.5, 0], ["F", "4c", 0, 0.0374, 0.25], ["F", "8f", 0, 0.1496, 0.5494]], "relaxed_in": "r²SCAN+U (U = 1 eV on Cr)", "starting_structure": "a calculated one from the Open Quantum Materials Database"}, "ground_state": {"method": "r²SCAN+U", "program": "dft", "energy_above_hull_meV_per_atom": 0, "magnetic_order": "antiferromagnetic"}, "notes_on_the_results": {"notes": ["Electrons: 0.77 mₑ along a, 1.15 along c and over 99000 along b, with a harmonic mean of 1.38. Their density-of-states mass, with all bands and valleys, is 3.41 mₑ. At the edge's own wavevector, the next band of its spin lies 0.30 eV higher. Among the states within 0.1 eV of the edge, that vertical distance falls to about 0.23 eV.", "Holes: 44.6 mₑ along b, 240 along a and 340 along c, with a harmonic mean of 100. Their density-of-states mass, with all bands and valleys, is 39.1 mₑ. Two bands of one spin meet at the edge, to within 5 meV.", "The magnetic cell is twice as large as the crystal's primitive cell. That folds the bands, so the next band can be the same one, brought from another wavevector."], "on_the_method": {"known_error": "We have no test on magnets or on bands as narrow as its holes', whose masses depend strongly on the functional and the U, and whose real carriers often hop as small polarons."}}, "run_times": {"this_property": ["r²SCAN+U single point with band energies, 6 runs (24 atoms, 150 k-points, spin-polarised): from 22 s (bands at 1 k-point) to 2.0 min (bands at 320 k-points) on 16 vCPUs (Intel Xeon), summing to 7.7 min.", "BoltzTraP2, band interpolation and Boltzmann transport (24 atoms, 16 bands, 535 irreducible k-points): 9 s on 4 vCPUs (AMD EPYC).", "Together these used 2.0 vCPU-hours."]}}